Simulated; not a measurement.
{"title": "Selective deposition: binding and first reactions of HfCp₂Cl₂ [dichlorobis(cyclopentadienyl)hafnium] on TiN(111), with a full layer of O in the places of the next N, and H on one O in three", "notation": "A star marks what is bound to the surface. Cp is cyclopentadienyl.", "series": [{"series": "Selective deposition: HfCp₂Cl₂ [dichlorobis(cyclopentadienyl)hafnium] on each surface", "what_changes": "the surface"}, {"series": "Selective deposition: each precursor on TiN(111), with a full layer of O in the places of the next N, and H on one O in three", "what_changes": "the precursor"}], "method": {"slab": "The slab was cut from the bulk crystal, with 7 atomic layers, of which 4 are Ti. The lowest 3 are held at the bulk's places. A held layer of O covers its back. For this record DFT relaxed all but the 48 held atoms of the slab's 112 (Ti₄₈N₃₆H₄O₂₄), in a periodic cell of 10.35 by 10.35 Å at 120° (0.93 nm²) that is 32.5 Å high.", "dft": "Plane-wave PAW DFT, with a cutoff of 540 eV (around which the plane waves fade out), a 3×3 mesh of k-points shifted from Γ by 0.5 and 0.5 of a step, Gaussian smearing of 0.2 eV and a dipole correction. Each gas is one molecule in a box, at the same cutoff. Structures were converged on r²SCAN+rVV10's own forces, to 0.03 eV/Å unless a doubt says otherwise, by our optimiser, in which a learned potential only chooses the next point. Each energy is then a single point with a search for lower electronic states, magnetic ones included. The values in optB88-vdW, rev-vdW-DF2 and RPBE are such single points on r²SCAN+rVV10's structures, and not those methods' own minima or saddles. RPBE has no dispersion term, so can put a state that dispersion binds, as it does a large adsorbed molecule, far too high.", "search_for_poses": "Poses of the whole molecule were proposed by the learned potential PET-MAD-S 1.6.0 and another learned potential, from 240 starts and by brief heating. DFT relaxed 6 of the lowest. The bound state is the lowest that stayed whole, of those and of the reactions' own starts, and a lower one may exist.", "search_for_reactions": "The sorts of reaction were chosen by rule, from the molecule's groups and the face's sites. Each was searched with the potential PET-MAD (PET-MAD-S 1.6, learned from r²SCAN without spin), with D3(BJ) added, from many docked starts at a few sites of each kind and from the lowest poses, by climbing from half-made bonds and by driving them. DFT followed the likeliest paths of the likeliest sorts, going by their tops and by how firmly their products are held. A product is its own path's, and a lower one may lie at another site. A saddle has a negative curvature in DFT, and was followed down on both sides. No barrier was searched for between the gas, the bound state and a path's own start. A lower path, or another reaction altogether, may exist.", "warnings": "The optimiser's points go through the program's interface for dynamics, which can warn of a trajectory's energy whenever the search jumps to an unrelated structure. A real change of electronic state at a given structure shows against its single point, and is then listed as a doubt.", "states": "All of these are r²SCAN+rVV10's, unless a key names another method. An atom's number is its place in the cell, and a bonded neighbour is any atom within about 1.3 times the sum of the covalent radii, which at a saddle can be a mere contact. Energies count from the surface before the step, with any arriving gas far away. An imaginary wavenumber is from DFT's curvature along a direction that the optimiser's model gave, so its size is a lower limit. Atoms' moments are Hirshfeld's. Where a molecule has no bound empty level, its LUMO is a state of its box. The dipole is the whole cell's, and is positive where its positive end is on top. Lists of vibrations hold the other atoms still, and so can give a smaller imaginary one. Positions are those of the molecule and the atoms that hold it, with the vacuum along +z."}, "known_errors": ["This method's transition states missed our check against measurements: r²SCAN+rVV10 put 18 of 19, mostly of small molecules on silicon and metals, lower against the gas than experiments do, and was off by 0.38 eV on average (76% of their mean size, or 3.7 decades in a rate at 250 °C), and rev-vdW-DF2 by 0.30 eV (59%). A second check judged r²SCAN+rVV10's mean errors by pass marks that we fixed beforehand. Its measurements are mostly of small molecules, and its desorptions mostly of weakly bound ones, near 200 K. The 55 free-energy barriers to desorption from metals were 22% off, mostly too high, which passes, but is no better than guessing one value for all (rev-vdW-DF2 was 30% off, mostly too low, and misses). Without Au and Ag r²SCAN+rVV10's error is 32%, which would miss. The 31 on bare oxides and graphite were 18% off, which passes (rev-vdW-DF2 was 29% off, and misses). The 20 prefactors of desorption were 1.5 decades off, mostly too high, which only just passes, but is no better than guessing one value for all. The 16 free-energy barriers to a first reaction on metals were 26% off, mostly too low, which misses (rev-vdW-DF2 was 26% off, mostly too low, and misses). The 14 free-energy barriers to a layer's decomposition on metals were 51% off, mostly too high, which misses, and is no better than guessing one value for all (rev-vdW-DF2 was 50% off, and misses). The worst was four times too high, in a perfect layer that left its fragments no free site, and 3 more layers gave no value. The 10 chances that a precursor reacts at a collision were 4.2 decades off, too high in 8, which misses, and is no better than guessing one value for all (rev-vdW-DF2 was 4.0 decades off, too high in 8, and misses). About half of those references are our estimates from the dose that saturates a face, whereas the calculation is for its best site. The 12 chances that H₂ or CH₄ reacts at a collision with a metal were 1.6 decades off, too high in 12, which passes (rev-vdW-DF2 was 1.0 decades off, too high in 10, and passes). The 43 full layers' densities were 27% off, which misses. On metals the outcome was right for 42 of 43 molecules that react on heating, and 18 of 27 that leave whole, which misses. Another 5 of its slowest cases hadn't ended. No rate was checked for a precursor of Mo, Ru or Hf, on a native oxide, or for any precursor on a layer.", "In r²SCAN+rVV10, 39 bound states moved by 0.02 eV on average (1% of the binding), and by 0.2 eV at most. The tops of 34 fastest reactions moved by 0.11 eV (11% of the barrier): four were lower by 0.1 to 0.5 eV, and three were higher, the worst by 0.8 and 1.2 eV. Once a slower reaction's top fell by 0.5 eV, which made it the fastest. Both searches share their potentials and their rules for sites, so they can miss the same path.", "Outside the rates, energies are electronic ones, extrapolated to no smearing, with no zero-point, thermal or entropy terms and no spin–orbit coupling. They hold for this slab and coverage, and the slab's size wasn't varied for this case.", "The face is one ideal slab, without steps, defects or impurities other than any that its description names, and it carries one such molecule in each cell.", "These are calculated steps on ideal slabs, and no forecast of whether or where a film grows, even where the methods agree. A rule that we built on such steps called 22 of 50 published cases of selective deposition rightly (44%), where always saying “no selectivity” gets 25.", "Our oxidised TiN ends in a closed, ordered layer, in which each O is bonded to three Ti, with no terminal OH or open Ti. In r²SCAN+rVV10 at 250 °C, eight inhibitors reacted 3 to 26 decades more slowly on it than on our amorphous TiO₂, so a real, disordered oxide on TiN may be far more reactive."], "doubts": ["The full, ordered layer is an idealised ending."], "binding": {"value": {"quantity": "adsorption energy, which is negative where it binds. With its sign turned it's the barrier to desorption, if none lies in the way of adsorption", "eV": {"r²SCAN+rVV10": -1.08, "optB88-vdW": -1.17, "rev-vdW-DF2": -0.94, "RPBE": 0.13}, "agreement": "The slab's 3 methods with dispersion agree on the sign, and span 0.23 eV, or 21% of r²SCAN+rVV10's value. RPBE, without dispersion, has the opposite sign to r²SCAN+rVV10."}, "relaxed_poses_above_the_lowest_in_r²SCAN+rVV10_eV": "0.00, 0.00, 0.00, 0.01, 0.15, 0.22. These are the relaxations' own energies, before any search for a lower magnetic state.", "held_by": "1 hydrogen bond between its Cl and the face's H", "shortest_distances_Å": {"its Cl to the face's H": 2.18}, "states": {"the surface alone": {"bonded_neighbours_Å": {"H89": "O88 0.96", "H94": "O93 0.96"}, "bader_charges_e": {"H89": 0.61, "H94": 0.61}, "work_function_eV": 3.53, "dipole_e_Å": 1.23}, "the free molecule": {"bonded_neighbours_Å": {"Hf113": "Cl135 2.40, Cl134 2.40, 10 C at 2.48 to 2.53", "C118": "H123 1.08, C117 1.41, C114 1.42, Hf113 2.49", "Cl134": "Hf113 2.40"}, "bader_charges_e": {"Hf113": 2.25, "C118": -0.16, "Cl134": -0.67}, "homo_lumo_gap_eV": {"r²SCAN+rVV10": 3.87}}, "the bound molecule": {"bonded_neighbours_Å": {"H89": "O88 0.98", "H94": "O93 0.97", "Hf113": "Cl135 2.39, Cl134 2.43, 10 C at 2.47 to 2.53", "C118": "H123 1.08, C117 1.42, C114 1.42, Hf113 2.47", "Cl134": "Hf113 2.43"}, "bader_charges_e": {"H89": 0.63, "H94": 0.61, "Hf113": 2.25, "C118": -0.21, "Cl134": -0.67, "sum over the atoms from the gas": 0.04}, "work_function_eV": 3.9, "dipole_e_Å": 1.04}}, "vibrations": {"method": "r²SCAN+rVV10, harmonic, with imaginary wavenumbers written as negative", "moving_atoms": "C10H11Cl2HfO", "zero_point_energy_less_the_reactants_eV": 0.03, "wavenumbers_per_cm": [3385, 3252, 3247, 3232, 3229, 3225, 3222, 3210, 3202, 3196, 3193, 1475, 1472, 1468, 1467, 1396, 1393, 1391, 1387, 1296, 1295, 1150, 1147, 1110, 1103, 1088, 1085, 1052, 1047, 1038, 1037, 967, 950, 937, 932, 893, 877, 862, 859, 858, 852, 840, 837, 826, 824, 750, 738, 637, 630, 626, 622, 498, 416, 412, 338, 325, 313, 305, 289, 275, 258, 248, 163, 157, 146, 138, 131, 78, 66, 55, 48, 44, 28, 18, 14]}, "positions_Å": "O88 5.17 11.94 15.37; H89 5.16 11.88 16.35; O93 2.57 7.46 15.37; H94 2.52 7.47 16.34; Hf113 5.24 9.31 19.54; C114 3.94 7.20 19.41; C115 3.18 8.04 20.25; C116 2.73 9.14 19.48; C117 3.19 8.97 18.16; C118 3.95 7.77 18.11; H119 4.42 6.28 19.70; H120 3.02 7.90 21.31; H121 2.17 9.98 19.86; H122 3.03 9.65 17.34; H123 4.46 7.38 17.24; C124 7.11 7.72 19.98; C125 6.94 7.78 18.57; C126 7.28 9.08 18.15; C127 7.69 9.82 19.29; C128 7.60 8.98 20.41; H129 6.93 6.86 20.61; H130 6.58 6.97 17.95; H131 7.21 9.48 17.14; H132 7.97 10.86 19.30; H133 7.80 9.25 21.43; Cl134 5.05 11.49 18.49; Cl135 5.02 10.08 21.80"}, "reactions": [{"sort": "exchange of its Cl with the face's O–H", "equation": "O–H* + HfCp₂Cl₂ → O–Hf(C₅H₅)₂Cl* + HCl", "reacting_bonds": {"where_the_path's_search_began": "at an O atom bonded to three Ti, with the proton of a neighbour, an OH bonded to three Ti", "bonds_to_form": ["H94–Cl134", "Hf113–O95"], "bonds_to_break": ["O93–H94"], "bonds_free_to_break_or_stay": ["Hf113–Cl134"]}, "outcome": "One saddle was found on the path.", "doubts": ["Some of these results are doubtful; see the notes after them."], "values": [{"quantity": "barrier, from the bound molecule to the highest saddle", "eV": {"r²SCAN+rVV10": 1.5, "optB88-vdW": 1.45, "rev-vdW-DF2": 1.51, "RPBE": 2.32}, "agreement": "The slab's 3 methods with dispersion span 0.06 eV, or 4% of r²SCAN+rVV10's value."}, {"quantity": "energy of the highest saddle, from the reactants apart", "eV": {"r²SCAN+rVV10": 0.42, "optB88-vdW": 0.28, "rev-vdW-DF2": 0.57, "RPBE": 2.45}, "agreement": "The slab's 3 methods with dispersion agree on the sign, and span 0.29 eV, or 69% of r²SCAN+rVV10's value. RPBE, without dispersion, has the same sign as r²SCAN+rVV10."}, {"quantity": "reaction energy with all the products on the surface, from the reactants apart", "eV": {"r²SCAN+rVV10": 0.14, "optB88-vdW": -0.08, "rev-vdW-DF2": 0.26, "RPBE": 2.09}, "agreement": "The slab's 3 methods with dispersion disagree on the sign, and span 0.34 eV, or 243% of r²SCAN+rVV10's value. RPBE, without dispersion, has the same sign as r²SCAN+rVV10."}, {"quantity": "reaction energy with the by-product in the gas, from the reactants apart", "eV": {"r²SCAN+rVV10": 0.6, "optB88-vdW": 0.42, "rev-vdW-DF2": 0.68, "RPBE": 2.02}, "agreement": "The slab's 3 methods with dispersion agree on the sign, and span 0.26 eV, or 43% of r²SCAN+rVV10's value. RPBE, without dispersion, has the same sign as r²SCAN+rVV10."}, {"quantity": "desorption energy of the by-product, which includes the surface's relaxation afterwards, with no barrier searched for", "eV": {"r²SCAN+rVV10": 0.46, "optB88-vdW": 0.49, "rev-vdW-DF2": 0.42, "RPBE": -0.07}, "agreement": "The slab's 3 methods with dispersion agree on the sign, and span 0.07 eV, or 15% of r²SCAN+rVV10's value. RPBE, without dispersion, has the opposite sign to r²SCAN+rVV10."}], "notes": ["Where two minima follow each other on the path, the saddle between them wasn't located. They can differ in conformation or in bonding."], "states": [{"state": "the path's start", "is": "a minimum", "energy_eV": -0.92, "lengths_Å": {"H94–Cl134": 2.25, "Hf113–O95": 4.37, "O93–H94": 0.97, "Hf113–Cl134": 2.41}, "bonded_neighbours_Å": {"O93": "H94 0.97, Ti83 2.12, Ti79 2.12, Ti82 2.12", "H94": "O93 0.97", "O95": "Ti83 1.97, Ti80 1.98, Ti75 1.98", "Hf113": "Cl134 2.41, Cl135 2.41, 10 C at 2.48 to 2.53", "Cl134": "Hf113 2.41"}, "bader_charges_e": {"O93": -1.33, "H94": 0.62, "O95": -1.24, "Hf113": 2.25, "Cl134": -0.66, "sum over the atoms from the gas": 0.04}, "work_function_eV": 2.34, "dipole_e_Å": 1.84}, {"state": "intermediate 1", "is": "a minimum", "energy_eV": -0.92, "lengths_Å": {"H94–Cl134": 2.25, "Hf113–O95": 4.94, "O93–H94": 0.97, "Hf113–Cl134": 2.41}}, {"state": "the saddle", "is": "a saddle", "energy_eV": 0.42, "lengths_Å": {"H94–Cl134": 1.7, "Hf113–O95": 2.35, "O93–H94": 1.06, "Hf113–Cl134": 3.33}, "angles_deg": {"O93–H94–Cl134": 167, "Hf113–Cl134–H94": 85, "Cl134–Hf113–O95": 81}, "imaginary_wavenumber_per_cm": 56, "bonded_neighbours_Å": {"O93": "H94 1.06, Ti82 2.05, Ti83 2.06, Ti79 2.09", "H94": "O93 1.06", "O95": "Ti83 2.13, Ti75 2.14, Ti80 2.20, Hf113 2.35", "Hf113": "O95 2.35, 10 C at 2.46 to 2.60, Cl135 2.49", "Cl134": "none"}, "bader_charges_e": {"O93": -1.33, "H94": 0.6, "O95": -1.36, "Hf113": 2.3, "Cl134": -0.7}, "work_function_eV": 3.6, "dipole_e_Å": 1.19}, {"state": "the path's end", "is": "a minimum", "energy_eV": 0.14, "lengths_Å": {"H94–Cl134": 1.31, "Hf113–O95": 2.17, "O93–H94": 1.89, "Hf113–Cl134": 4.72}, "bonded_neighbours_Å": {"O93": "Ti82 1.99, Ti79 1.99, Ti83 2.03", "H94": "Cl134 1.31", "O95": "Ti83 2.16, Ti75 2.19, Ti80 2.20, Hf113 2.17", "Hf113": "O95 2.17, Cl135 2.42, 10 C at 2.49 to 2.60", "Cl134": "H94 1.31"}, "bader_charges_e": {"O93": -1.27, "H94": 0.37, "O95": -1.37, "Hf113": 2.31, "Cl134": -0.4}, "work_function_eV": 3.33, "dipole_e_Å": 1.33}, {"state": "the surface after the step", "is": "a minimum", "lengths_Å": {"Hf113–O95": 2.13}, "bonded_neighbours_Å": {"O93": "Ti82 1.96, Ti79 1.96, Ti83 2.00", "O95": "Hf113 2.13, Ti83 2.15, Ti80 2.17, Ti75 2.24", "Hf113": "O95 2.13, Cl135 2.43, 10 C at 2.50 to 2.59"}, "bader_charges_e": {"O93": -1.24, "O95": -1.37, "Hf113": 2.32}, "work_function_eV": 3.05, "dipole_e_Å": 1.47}, {"state": "the leaving gas", "is": "a molecule of HCl", "lengths_Å": {"H94–Cl134": 1.28}, "bonded_neighbours_Å": {"H94": "Cl134 1.28", "Cl134": "H94 1.28"}, "bader_charges_e": {"H94": 0.29, "Cl134": -0.29}, "homo_lumo_gap_eV": {"r²SCAN+rVV10": 7.77}}], "vibrations_at_its_top": {"method": "r²SCAN+rVV10, harmonic, with imaginary wavenumbers written as negative", "moving_atoms": "C10H12Cl2HfO", "zero_point_energy_less_the_reactants_eV": -0.04, "wavenumbers_per_cm": [3270, 3261, 3254, 3253, 3246, 3239, 3233, 3229, 3203, 3188, 3091, 2020, 1486, 1476, 1473, 1463, 1408, 1401, 1398, 1391, 1311, 1277, 1159, 1157, 1134, 1099, 1090, 1080, 1064, 1050, 1039, 1033, 993, 957, 954, 943, 927, 918, 875, 866, 863, 859, 856, 855, 848, 842, 834, 829, 800, 754, 625, 621, 618, 608, 384, 335, 319, 301, 293, 285, 280, 268, 249, 234, 224, 211, 184, 164, 158, 145, 129, 106, 87, 78, 48, 42, 31, -70]}, "positions_Å": {"the saddle": "Ti75 3.38 11.92 14.28; Ti79 0.79 7.47 14.25; Ti80 0.93 10.40 14.29; Ti82 3.48 5.92 14.26; Ti83 3.46 9.02 14.30; O93 2.60 7.44 15.31; H94 2.26 7.44 16.31; O95 2.66 10.45 15.65; Hf113 2.90 10.55 17.98; C114 1.62 12.28 19.39; C115 0.97 12.12 18.15; C116 0.46 10.80 18.09; C117 0.80 10.15 19.30; C118 1.51 11.07 20.10; H119 2.14 13.16 19.72; H120 0.98 12.89 17.39; H121 -0.06 10.30 17.28; H122 0.55 9.14 19.56; H123 1.89 10.88 21.09; C124 5.20 10.48 19.19; C125 4.26 9.85 20.02; C126 3.78 8.70 19.35; C127 4.45 8.62 18.10; C128 5.31 9.73 18.00; H129 5.72 11.40 19.40; H130 3.98 10.18 21.01; H131 3.06 7.99 19.72; H132 4.31 7.85 17.36; H133 5.96 9.95 17.17; Cl134 1.38 7.60 17.77; Cl135 4.02 12.76 17.77", "the surface after the step": "Ti75 3.38 11.93 14.26; Ti79 0.86 7.45 14.32; Ti80 0.92 10.39 14.26; Ti82 3.45 5.98 14.31; Ti83 3.45 8.96 14.28; O93 2.58 7.45 15.27; O95 2.58 10.37 15.65; Hf113 2.65 10.23 17.78; C114 1.11 10.92 19.67; C115 0.49 11.42 18.50; C116 0.07 10.33 17.73; C117 0.46 9.14 18.39; C118 1.04 9.51 19.62; H119 1.55 11.51 20.45; H120 0.38 12.47 18.27; H121 -0.49 10.33 16.81; H122 0.28 8.14 18.03; H123 1.39 8.84 20.38; C124 4.83 10.06 19.16; C125 3.88 9.24 19.80; C126 3.55 8.18 18.92; C127 4.31 8.35 17.74; C128 5.09 9.53 17.88; H129 5.25 10.97 19.57; H130 3.49 9.40 20.79; H131 2.87 7.37 19.11; H132 4.29 7.69 16.90; H133 5.78 9.92 17.16; Cl135 3.44 12.51 18.01"}, "notes_on_the_results": {"doubts": ["Another proposed path, which might be lower, came to nothing in DFT. The path has a hump, at which no saddle was found."]}}, {"sort": "exchange of its C₅H₅ with the face's O–H", "equation": "O–H* + HfCp₂Cl₂ → O–Hf(C₅H₅)Cl₂* + CpH", "reacting_bonds": {"where_the_path's_search_began": "at an O atom bonded to three Ti, with the proton of a neighbour, an OH bonded to three Ti", "bonds_to_form": ["H94–C126", "Hf113–O92"], "bonds_to_break": ["O93–H94"], "bonds_free_to_break_or_stay": ["Hf113–C124", "Hf113–C125", "Hf113–C126", "Hf113–C127", "Hf113–C128"]}, "outcome": "Two saddles were found on the path. The product has a lower form, which DFT relaxed from another start, and the way to it wasn't calculated.", "doubts": ["Some of these results are doubtful; see the notes after them."], "values": [{"quantity": "barrier, from the bound molecule to the highest saddle", "eV": {"r²SCAN+rVV10": 1.8, "optB88-vdW": 1.59, "rev-vdW-DF2": 1.72, "RPBE": 2.07}, "agreement": "The slab's 3 methods with dispersion span 0.21 eV, or 12% of r²SCAN+rVV10's value."}, {"quantity": "energy of the highest saddle, from the reactants apart", "eV": {"r²SCAN+rVV10": 0.72, "optB88-vdW": 0.41, "rev-vdW-DF2": 0.78, "RPBE": 2.2}, "agreement": "The slab's 3 methods with dispersion agree on the sign, and span 0.37 eV, or 51% of r²SCAN+rVV10's value. RPBE, without dispersion, has the same sign as r²SCAN+rVV10."}, {"quantity": "reaction energy with all the products on the surface, from the reactants apart", "eV": {"r²SCAN+rVV10": -1.32, "optB88-vdW": -1.6, "rev-vdW-DF2": -1.2, "RPBE": 0.5}, "agreement": "The slab's 3 methods with dispersion agree on the sign, and span 0.40 eV, or 30% of r²SCAN+rVV10's value. RPBE, without dispersion, has the opposite sign to r²SCAN+rVV10."}, {"quantity": "reaction energy with the by-product in the gas, from the reactants apart", "eV": {"r²SCAN+rVV10": -0.89, "optB88-vdW": -1.07, "rev-vdW-DF2": -0.83, "RPBE": 0.12}, "agreement": "The slab's 3 methods with dispersion agree on the sign, and span 0.24 eV, or 27% of r²SCAN+rVV10's value. RPBE, without dispersion, has the opposite sign to r²SCAN+rVV10."}, {"quantity": "the same, with the product in its settled form", "eV": {"r²SCAN+rVV10": -1.04, "optB88-vdW": -1.2, "rev-vdW-DF2": -0.96, "RPBE": 0.03}, "agreement": "The slab's 3 methods with dispersion agree on the sign, and span 0.24 eV, or 23% of r²SCAN+rVV10's value."}, {"quantity": "desorption energy of the by-product, which includes the surface's relaxation afterwards, with no barrier searched for", "eV": {"r²SCAN+rVV10": 0.44, "optB88-vdW": 0.53, "rev-vdW-DF2": 0.37, "RPBE": -0.38}, "agreement": "The slab's 3 methods with dispersion agree on the sign, and span 0.16 eV, or 36% of r²SCAN+rVV10's value. RPBE, without dispersion, has the opposite sign to r²SCAN+rVV10."}], "states": [{"state": "saddle 2", "is": "a saddle", "energy_eV": 0.72, "lengths_Å": {"H94–C126": 1.1, "Hf113–O92": 2.92, "O93–H94": 2.35, "Hf113–C124": 4.04, "Hf113–C125": 4.05, "Hf113–C126": 3.24, "Hf113–C127": 2.38, "Hf113–C128": 3.16}, "angles_deg": {"O93–H94–C126": 105, "Hf113–C126–H94": 133, "C124–Hf113–O92": 113, "C125–Hf113–O92": 110, "C126–Hf113–O92": 92, "C127–Hf113–O92": 83, "C128–Hf113–O92": 100}, "imaginary_wavenumber_per_cm": 48, "bonded_neighbours_Å": {"O92": "Ti82 2.03, Ti78 2.06, Ti81 2.08", "O93": "Ti83 1.96, Ti82 1.96, Ti79 1.99", "H94": "C126 1.10", "Hf113": "Cl134 2.37, Cl135 2.38, C127 2.38, C118 2.44, C117 2.45, C114 2.46, C116 2.49, C115 2.49", "C124": "H129 1.08, C125 1.36, C128 1.42", "C125": "H130 1.08, C124 1.36, C126 1.48", "C126": "H131 1.10, H94 1.10, C125 1.48, C127 1.52", "C127": "H132 1.10, C128 1.40, C126 1.52, Hf113 2.38", "C128": "H133 1.08, C127 1.40, C124 1.42"}, "bader_charges_e": {"O92": -1.31, "O93": -1.24, "H94": 0.11, "Hf113": 2.31, "C124": -0.02, "C125": -0.02, "C126": 0.01, "C127": -0.34, "C128": -0.04}, "moments_muB": {"cell": -0.33, "O92": 0.0, "O93": 0.0, "H94": -0.01, "Hf113": -0.06, "C124": 0.02, "C125": -0.1, "C126": -0.01, "C127": -0.01, "C128": -0.09}, "work_function_eV": 3.26, "dipole_e_Å": 1.37}, {"state": "the path's end", "is": "a minimum", "energy_eV": -1.32, "lengths_Å": {"H94–C126": 1.1, "Hf113–O92": 2.36, "O93–H94": 5.45, "Hf113–C124": 6.33, "Hf113–C125": 5.51, "Hf113–C126": 5.69, "Hf113–C127": 5.68, "Hf113–C128": 5.52}, "bonded_neighbours_Å": {"O92": "Ti82 2.03, Ti78 2.07, Ti81 2.07, Hf113 2.36", "O93": "Ti82 2.04, Ti83 2.07, Ti79 2.13, Hf113 2.26", "H94": "C126 1.10", "Hf113": "O93 2.26, O98 2.33, O92 2.36, Cl134 2.40, Cl135 2.50, C116 2.48, C117 2.50, C115 2.50, C114 2.51, C118 2.52", "C124": "H129 1.08, C125 1.35, C128 1.46", "C125": "H130 1.08, C124 1.35, C126 1.49", "C126": "H131 1.10, H94 1.10, C125 1.49, C127 1.50", "C127": "H132 1.08, C128 1.35, C126 1.50", "C128": "H133 1.08, C127 1.35, C124 1.46"}, "bader_charges_e": {"O92": -1.32, "O93": -1.33, "H94": 0.06, "Hf113": 2.44, "C124": -0.03, "C125": -0.05, "C126": 0.01, "C127": -0.07, "C128": -0.02}, "work_function_eV": 4.49, "dipole_e_Å": 0.73, "other_bonds_since_the_reactants": "O93–Hf113 and O98–Hf113 formed"}, {"state": "the surface after the step", "is": "a minimum", "lengths_Å": {"Hf113–O92": 2.37}, "bonded_neighbours_Å": {"O92": "Ti82 2.03, Ti78 2.07, Ti81 2.08, Hf113 2.37", "O93": "Ti82 2.04, Ti83 2.07, Ti79 2.14, Hf113 2.24", "Hf113": "O93 2.24, O98 2.32, O92 2.37, Cl134 2.43, Cl135 2.50, C114 2.50, C115 2.50, C117 2.51, C116 2.51, C118 2.52"}, "bader_charges_e": {"O92": -1.32, "O93": -1.33, "Hf113": 2.44}, "work_function_eV": 4.54, "dipole_e_Å": 0.71, "other_bonds_since_the_reactants": "O93–Hf113 and O98–Hf113 formed"}, {"state": "the settled product", "bonded_neighbours_Å": {"O92": "Ti78 2.01, Ti82 2.03, Ti81 2.07, Hf113 2.31", "O93": "Ti82 2.03, Ti79 2.06, Ti83 2.14, Hf113 2.22", "Hf113": "O93 2.22, O92 2.31, O90 2.31, Cl134 2.44, Cl135 2.50, C117 2.50, C118 2.50, C115 2.51, C114 2.51, C116 2.52"}, "bader_charges_e": {"O92": -1.31, "O93": -1.33, "Hf113": 2.45}, "work_function_eV": 4.64, "dipole_e_Å": 0.66}], "notes_on_the_results": {"doubts": ["A lower electronic state turned up at intermediate 1, and was relaxed there. The path itself was followed in a higher one.", "The single point of saddle 2 has a force of 0.18 eV/Å, where the run that made its structure had 0.02. That run had no spin, and the single point has moments."]}}], "rates": {"about": "Rates are by transition-state theory, from each named method's energies on r²SCAN+rVV10's structures, with a value for each temperature. The spread is the range of the methods' logarithms. rev-vdW-DF2 and optB88-vdW are close kin, so their agreement shows little. Gases are ideal, with their translation, rigid rotation, symmetry number and spin. Calculated vibrations are r²SCAN+rVV10's harmonic ones, of the whole molecule and of the surface's light atoms that it engages. A small imaginary one counts as real, and any under 50 cm⁻¹ is raised to that. Estimated vibrations come from a rule of ours, which turns a gas's rigid motions into soft vibrations and is fitted to calculated ones, so their prefactors are only typical ones. On 919 calculated states, most of them outside that fit, it misses the free energy's thermal part by 12% on average (about 13-fold in a rate at 280 °C), and by far more with bulky ligands, so it's shifted to match a like calculated state where there is one. Every site is taken to cover 0.2 nm², to match the calculated one, to ignore its neighbours and to trap each molecule that strikes it while it's empty. Desorption follows from that by detailed balance. “At once” marks a constant over kT/h, about 10¹³ s⁻¹, where this theory fails and no spread is given. A reaction's rate is how fast an unreacted site is converted for good, if that were its only reaction. A product can fall back until its by-product leaves, or until a further step uses it up, which is assumed to take a second. Only the time that a site spends unreacted is counted, so a rate can exceed that step's. The rate includes the wait for a molecule, so it can't exceed the collisions, and methods that all reach that limit may still differ on the barrier. Tunnelling, other conformers and a weakly bound molecule's free gliding are left out, so the spread isn't the whole error. These are single steps on an ideal face, and not rates of growth.", "celsius": [150, 250, 350, 450], "gas_pressure_Pa": 10, "log10_collisions_with_a_site_per_second": [4.1, 4.1, 4.0, 4.0], "the_whole_molecule": {"vibrations": "calculated", "entropy_of_adsorption_J_per_mol_K_at_250_C_and_1_bar": -193, "desorption": {"log10_prefactor_per_second_at_250_C": 18.0, "arrhenius_activation_energy_eV_at_250_C": {"r²SCAN+rVV10": 0.97, "rev-vdW-DF2": 0.83, "optB88-vdW": 1.07}, "log10_rate_constant_per_second": {"r²SCAN+rVV10": [6.4, 8.6, 10.1, 11.2], "rev-vdW-DF2": [8.0, 9.9, 11.2, 12.1], "optB88-vdW": [5.2, 7.7, 9.3, 10.5], "spread": [2.8, 2.2, 1.9, 1.6]}}, "log10_share_of_sites_taken_if_it_did_not_react": {"r²SCAN+rVV10": [-2.3, -4.6, -6.1, -7.2], "rev-vdW-DF2": [-3.9, -5.9, -7.2, -8.1], "optB88-vdW": [-1.1, -3.6, -5.3, -6.5], "spread": [2.8, 2.3, 1.9, 1.6]}}, "reactions": [{"equation": "O–H* + HfCp₂Cl₂ → O–Hf(C₅H₅)₂Cl* + HCl", "vibrations": "calculated", "over_its_transition_state_from_the_bound_molecule": {"log10_prefactor_per_second_at_250_C": 11.3, "arrhenius_activation_energy_eV_at_250_C": {"r²SCAN+rVV10": 1.41, "rev-vdW-DF2": 1.42, "optB88-vdW": 1.37}, "log10_rate_constant_per_second": {"r²SCAN+rVV10": [-5.5, -2.2, -0.1, 1.5], "rev-vdW-DF2": [-5.6, -2.4, -0.2, 1.4], "optB88-vdW": [-5.0, -1.8, 0.3, 1.8], "spread": [0.6, 0.6, 0.5, 0.4]}}, "log10_reverse_rate_constant_per_second": {"r²SCAN+rVV10": [8.1, 8.7, 9.1, 9.4], "rev-vdW-DF2": [7.8, 8.5, 8.9, 9.2], "optB88-vdW": [7.2, 8.0, 8.5, 8.9], "spread": [0.9, 0.7, 0.6, 0.5]}, "desorption_of_its_by_product": {"log10_prefactor_per_second_at_250_C": 15.1, "arrhenius_activation_energy_eV_at_250_C": {"r²SCAN+rVV10": 0.38, "rev-vdW-DF2": 0.34, "optB88-vdW": 0.42}, "log10_rate_constant_per_second": {"r²SCAN+rVV10": [10.5, 11.4, 12.0, 12.4], "rev-vdW-DF2": [10.9, 11.7, 12.3, 12.6], "optB88-vdW": [10.1, 11.1, 11.7, 12.1], "spread": [0.8, 0.6, 0.6, 0.5]}}, "log10_chance_that_a_colliding_molecule_reacts_before_it_leaves": {"r²SCAN+rVV10": [-11.9, -10.9, -10.2, -9.7], "rev-vdW-DF2": [-13.6, -12.3, -11.4, -10.7], "optB88-vdW": [-10.2, -9.5, -9.0, -8.7], "spread": [3.4, 2.8, 2.4, 2.0]}, "log10_rate_per_site_per_second_if_it_were_the_only_reaction": {"r²SCAN+rVV10": [-7.8, -6.8, -6.1, -5.7], "rev-vdW-DF2": [-9.5, -8.2, -7.3, -6.7], "optB88-vdW": [-6.1, -5.5, -5.0, -4.7], "spread": [3.4, 2.7, 2.3, 2.0]}}, {"equation": "O–H* + HfCp₂Cl₂ → O–Hf(C₅H₅)Cl₂* + CpH", "vibrations": "calculated and estimated", "over_its_transition_state_from_the_bound_molecule": {"log10_prefactor_per_second_at_250_C": 11.3, "log10_rate_constant_per_second": {"r²SCAN+rVV10": [-9.0, -5.1, -2.5, -0.6], "rev-vdW-DF2": [-8.1, -4.4, -1.9, -0.1], "optB88-vdW": [-6.6, -3.1, -0.8, 0.9], "spread": [2.4, 2.0, 1.7, 1.5]}}, "log10_rate_per_site_per_second_if_it_were_the_only_reaction": {"r²SCAN+rVV10": [-11.3, -9.7, -8.6, -7.8], "rev-vdW-DF2": [-12.0, -10.3, -9.1, -8.2], "optB88-vdW": [-7.7, -6.7, -6.1, -5.6], "spread": [4.3, 3.6, 3.0, 2.6]}}]}, "run_times": ["placing of the adsorbate's starts, by geometry alone: 5 s on 4 vCPUs (Intel Xeon).", "relaxations with a learned potential, and not DFT, 2 runs (135 atoms): 3 to 46 s each on one shared H100.", "anneals by molecular dynamics, and relaxations with a learned potential, and not DFT, 3 runs (124 to 135 atoms): 36 to 84 s each on one shared H100.", "search for poses with the learned potential PET-MAD-S 1.6.0 and D3 (135 atoms): 1,808 s on 16 vCPUs (AMD EPYC).", "r²SCAN+rVV10 relaxation, with the learned potential PET-MAD choosing the steps, 14 runs (112 to 135 atoms): 139 to 800 s each on 16 vCPUs (AMD EPYC, Intel Xeon).", "r²SCAN+rVV10 single point, with a search for lower electronic states, 18 runs (112 to 135 atoms): 655 to 3,739 s each on 16 vCPUs (AMD EPYC, Intel Xeon).", "r²SCAN+rVV10 relaxation of a molecule in the DFT code, with the learned potential PET-MAD choosing the steps (23 atoms): 36 s on 16 vCPUs (AMD EPYC).", "r²SCAN+rVV10 single point of a molecule in the DFT code, with a search for lower electronic states (23 atoms): 37 s on 16 vCPUs (AMD EPYC).", "search for the step's paths with the learned potential PET-MAD and D3(BJ), 2 runs (135 atoms): 4,205 to 5,047 s each on 32 vCPUs (AMD EPYC).", "r²SCAN+rVV10 search for saddles and their ends in the DFT code, with the learned potential PET-MAD choosing the steps, 2 runs (135 atoms): 10,194 to 22,587 s each on 32 vCPUs (AMD EPYC, Intel Xeon).", "r²SCAN+rVV10 relaxation, with the learned potential PET-MAD choosing the steps (135 atoms): 2,908 s on 32 vCPUs (Intel Xeon).", "r²SCAN+rVV10 single point, with a search for lower electronic states (135 atoms): 412 s on 32 vCPUs (AMD EPYC).", "r²SCAN+rVV10 relaxation of a molecule in the DFT code, with the learned potential PET-MAD choosing the steps, 2 runs (2 to 11 atoms): 28 to 55 s each on 8 vCPUs (Intel Xeon).", "r²SCAN+rVV10 single point of a molecule in the DFT code, with a search for lower electronic states, 2 runs (2 to 11 atoms): 32 to 66 s each on 8 vCPUs (Intel Xeon).", "rev-vdW-DF2 single point of a molecule in the DFT code, with a search for lower electronic states (23 atoms): 25 s on 16 vCPUs (AMD EPYC).", "optB88-vdW single point of a molecule in the DFT code, with a search for lower electronic states (23 atoms): 30 s on 16 vCPUs (AMD EPYC).", "RPBE single point of a molecule in the DFT code, with a search for lower electronic states (23 atoms): 25 s on 16 vCPUs (AMD EPYC).", "rev-vdW-DF2 single point of a molecule in the DFT code, with a search for lower electronic states, 2 runs (2 to 11 atoms): 12 to 18 s each on 8 vCPUs (AMD EPYC).", "optB88-vdW single point of a molecule in the DFT code, with a search for lower electronic states, 2 runs (2 to 11 atoms): 12 to 18 s each on 8 vCPUs (AMD EPYC).", "RPBE single point of a molecule in the DFT code, with a search for lower electronic states, 2 runs (2 to 11 atoms): 6 to 9 s each on 8 vCPUs (AMD EPYC).", "rev-vdW-DF2 single point, with a search for lower electronic states, 3 runs (112 to 135 atoms): 385 to 793 s each on 16 vCPUs (AMD EPYC, Intel Xeon).", "optB88-vdW single point, with a search for lower electronic states, 3 runs (112 to 135 atoms): 299 to 787 s each on 16 vCPUs (AMD EPYC, Intel Xeon).", "RPBE single point, with a search for lower electronic states, 3 runs (112 to 135 atoms): 316 to 1,041 s each on 16 vCPUs (AMD EPYC, Intel Xeon).", "rev-vdW-DF2 single points on 5 structures in the DFT code, with a search for lower electronic states (135 atoms): 1,246 s on 32 vCPUs (AMD EPYC).", "optB88-vdW single points on 5 structures in the DFT code, with a search for lower electronic states (135 atoms): 1,209 s on 32 vCPUs (AMD EPYC).", "RPBE single points on 5 structures in the DFT code, with a search for lower electronic states (135 atoms): 4,170 s on 32 vCPUs (Intel Xeon).", "rev-vdW-DF2 single points on 4 structures in the DFT code, with a search for lower electronic states (135 atoms): 1,685 s on 16 vCPUs (AMD EPYC).", "optB88-vdW single points on 4 structures in the DFT code, with a search for lower electronic states (135 atoms): 2,246 s on 16 vCPUs (AMD EPYC).", "RPBE single points on 4 structures in the DFT code, with a search for lower electronic states (135 atoms): 2,301 s on 16 vCPUs (AMD EPYC).", "r²SCAN+rVV10 force constants by finite differences in the DFT code, 26 runs (23 to 135 atoms): 936 to 6,588 s each on 16 vCPUs (AMD EPYC, Intel Xeon).", "r²SCAN+rVV10 force constants by finite differences in the DFT code (2 atoms): 69 s on 8 vCPUs (Intel Xeon)."]}